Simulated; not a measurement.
{"formula": "CaNi2In2", "space_group": "C2/m", "property": "Bader charges", "method": {"name": "r²SCAN, with Bader's analysis of the density", "program": "our DFT code", "known_error": "In our tests on over 100 crystals, our DFT code's and VASP's mean charges of an element differed by 0.01 e in the median, and by about 0.3 e at most, in perchlorates, where our DFT code's match a calculation with all the electrons."}, "notes": ["A Bader charge is not an oxidation state: in a salt it's usually smaller, and in an alloy it also counts how the atoms share the space.", "Our own script averages the atoms' charges, and gives any maximum of the density on a bond between two like atoms of a non-metal or metalloid to those atoms.", "Electrons between the atoms, as in an electride, count as an atom's unless the density has a maximum there."], "values": {"mean_charges_e": {"Ca": 1.39, "Ni": -0.66, "In": -0.03}, "mean_basin_volumes_Å3": {"Ca": 14.7, "Ni": 17.7, "In": 25.1}}, "structure": {"cell": {"a": 10.238, "b": 4.035, "c": 4.997, "beta": 103.76}, "sites": [["Ca", "2a", 0, 0, 0], ["Ni", "4i", 0.2652, 0, 0.8824], ["In", "4i", 0.3481, 0, 0.4208]], "relaxed_in": "r²SCAN", "starting_structure": "a calculated one from the Alexandria database"}, "ground_state": {"method": "r²SCAN", "program": "our DFT code", "energy_above_hull_meV_per_atom": 64, "magnetic_order": "none"}, "run_times": {"this_property": ["Our DFT code, r²SCAN single point with Bader charges (5 atoms, 960 k-points): 33 s on 4 vCPUs (AMD EPYC)."]}}